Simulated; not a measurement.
{"formula": "NiRh2Ir", "space_group": "I4/mmm", "property": "magnetocrystalline anisotropy and orbital moments", "method": {"name": "r²SCAN with spin–orbit coupling, in the projected form, by second variation, summed by tetrahedra", "program": "dft", "known_error": "On 20 ferromagnetic metals in our tests, given their measured structures and orders, it had the measured easy direction for 16 and the anisotropy constant within a factor of two for 10, but another order can reverse its sign. r²SCAN has no unique form for spins that can tilt. On 60 random magnets with small cells, in the DFT code but with smearing, older PAW data and coarser k-meshes, the spin–orbit part in its multicollinear form, which we trust less, differed from the projected form's by a median of 21%, and had the other sign for 6. In the projected form, second variation came within 10% of self-consistent runs for 56 of the 58 of those that had both."}, "notes": ["In the calculated order, spins are opposed in half of the Ni–Ni pairs at 3.73 Å and in half at 4.60 Å. The real crystal's pattern can be another.", "With so heavy an element, second variation can be a third off a self-consistent result.", "The anisotropy is for 0 K, and includes the dipolar energy. We haven't tested the orbital moments against measurements.", "The remaining notes are on the crystal's structure and ground state.", "r²SCAN can give a metal moments that are too large, or that the real one lacks, and can choose the wrong order."], "values": {"anisotropy_constant_MJ_per_m3": 1.74, "anisotropy_energy_meV_per_magnetic_atom": 0.57, "easy_axis": "[0 1 0.31]", "hard_axis": "[0 1 −0.78]", "direction_is_clear_of_the_k_point_error": true, "orbital_moments_μB": {"spins along [0 1 0.31]": {"Ni": 0.029, "Rh": 0.008}, "spins along a": {"Ni": 0.028, "Rh": 0.004}}}, "structure": {"cell": {"a": 3.731, "c": 7.541}, "sites": [["Ni", "2a", 0, 0, 0], ["Rh", "4d", 0, 0.5, 0.25], ["Ir", "2b", 0, 0, 0.5]], "relaxed_in": "r²SCAN", "starting_structure": "a calculated one from the Alexandria database"}, "ground_state": {"method": "r²SCAN", "program": "dft", "energy_above_hull_meV_per_atom": 14, "magnetic_order": "antiferromagnetic"}, "notes_on_the_results": {"notes": ["Spin–orbit coupling is added to the collinear state by second variation. In r²SCAN the spin moments within atomic spheres are Ni ±0.70, Rh ±0.06 μB.", "The easiest direction is [0 1 0.31]. Spins along a cost 0.57 meV per magnetic atom more, and along [0 1 −0.78], the hardest, 0.94. The barrier between the first two is K = 1.74 MJ/m³, to within about 0.09 from the k-points and how they are summed. The order has less symmetry than the crystal, and this is for the domain whose spins are reversed by the shortest step along b and kept by that along a.", "In meV per magnetic atom, the energy along a less that along [0 1 0.31] is made of +0.51 from spin–orbit coupling in second variation with smearing, +0.06 from removing the smearing and +0.00 from the dipolar fields between the atoms (without a sample's shape). Half the change in each element's spin–orbit energy is Ni −0.02, Rh −0.02, Ir +0.56. That splits what two elements cause together equally between them, and would add up to the first part if second order were exact.", "Orbital moments are means over a site's atoms, projected on orthogonalised (Löwdin) atomic orbitals, in second variation, and positive where parallel to the atom's spin.", "The dipolar part is summed over the spin density of the run without spin–orbit coupling. It leaves out each atom's field on itself, taking an atom to be all the points that lie nearest to it.", "In its projected form, r²SCAN sees the spin density only along the direction that is being tested, so a tilt of the spins away from that direction has no exchange field.", "The finest k-mesh has 3,200 points. The directions' energies are summed on it by tetrahedra, which have no smearing but converge more slowly with the k-mesh. The density, the spin and orbital moments and the elements' shares have a Gaussian smearing of 0.1 eV. The PAW data and the cutoff, of 627 eV, are the defaults of the DFT code."]}, "run_times": {"this_property": ["r²SCAN single point (8 atoms, 400 k-points, spin-polarised): 70 s on 8 vCPUs (Intel Xeon).", "NumPy and SciPy, dipolar sum over the spin density: 6 s on 8 vCPUs (Intel Xeon).", "r²SCAN single point with force-theorem magnetic anisotropy, continued from the converged state (8 atoms, 400 k-points, 3,200-point k-mesh for the non-self-consistent bands, spin-polarised): 10 min on 8 vCPUs (Intel Xeon).", "Together these used 92 vCPU-minutes."]}}